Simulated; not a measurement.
{"formula": "Ta4InAlC2", "space_group": "P-6m2", "property": "relaxed structure and formation energy", "method": {"name": "r²SCAN", "program": "dft", "known_error": "On alloys and other crystals with few anions or none in our tests, it missed measured formation enthalpies by 0.05 eV per atom and volumes by 1.5% on average. Its competing phases and elements may have used any of our builds. Put on one zero, their energies agreed within 0.13 meV per atom in nine of ten, but about one magnetic run in fifty ended in another state."}, "notes": ["A learned potential took the relaxation's first steps, and DFT finished it. No distortion of lower symmetry was looked for, except any that an order of spins or orbitals brings, so the crystal may be unstable against one.", "The values with spin–orbit coupling rest on a further run, with no atom moved. All the others leave it out.", "The hull is built from a list of measured and predicted phases of these elements, in the same method. Most of those were relaxed by a learned potential and then loosely by DFT, which in a few left the potential's cell as it was.", "In our tests the cohesive energies of 22 transition metals missed by 0.4 eV per atom on average, and a compound carries its elements' errors in proportion.", "The states at the Fermi level are averaged over about 0.1 eV.", "A label such as Ta1 counts that element's sites, in the structure's order.", "Our list of phases has no other structure of this formula, so none was compared."], "structure": {"cell": {"a": 3.108, "c": 14.228}, "sites": [["Ta", "2g", 0, 0, 0.3443], ["Ta", "2h", "1/3", "2/3", 0.1704], ["In", "1a", 0, 0, 0], ["Al", "1d", "1/3", "2/3", 0.5], ["C", "2i", "2/3", "1/3", 0.2568]], "relaxed_in": "r²SCAN", "before_relaxation": {"source": "a calculated one from the Open Quantum Materials Database", "space_group": "P-6m2", "cell": {"a": 3.129, "c": 14.251}, "sites": [["Ta", "2g", 0, 0, 0.3442], ["Ta", "2h", "1/3", "2/3", 0.1708], ["In", "1a", 0, 0, 0], ["Al", "1d", "1/3", "2/3", 0.5], ["C", "2i", "2/3", "1/3", 0.2569]]}}, "values": {"formation_energy_eV_per_atom": -0.522, "energy_above_hull_meV_per_atom": 39, "cohesive_energy_eV_per_atom": 7.15, "band_gap_eV": 0.0, "states_at_fermi_level_per_eV_per_atom": 0.38, "unenhanced_sommerfeld_coefficient_mJ_per_K2_per_mol_of_atoms": 0.9, "density_g_per_cm3": 12.41, "volume_Å3_per_atom": 14.88, "magnetic_order": "none", "formation_energy_with_spin_orbit_eV_per_atom": -0.525, "band_gap_with_spin_orbit_eV": 0.0, "states_at_fermi_level_with_spin_orbit_per_eV_per_atom": 0.43, "dimensions_of_bonding": 3, "is_polar": false, "nearest_neighbours_Å": {"Ta–C": 2.18, "Ta–Al": 2.85, "Ta–In": 3.02}, "neighbours": {"Ta1": "3 C at 2.18 Å, 3 Al at 2.85 Å and 9 Ta (3 at 3.06 and 6 at 3.11 Å)", "Ta2": "3 C at 2.18 Å, 3 In at 3.02 Å and 9 Ta (3 at 3.06 and 6 at 3.11 Å)", "In": "6 Ta at 3.02 Å and 6 In at 3.11 Å [anticuboctahedron]", "Al": "6 Ta at 2.85 Å and 6 Al at 3.11 Å [anticuboctahedron]", "C": "6 Ta at 2.18 Å [CTa₆ octahedron]"}, "lowest_mixture_of_other_formulas": [{"formula": "Ta2C", "space_group": "P-3m1", "share_of_atoms": 0.562, "formation_energy_eV_per_atom": -0.698, "structure_is_from": "the Materials Project"}, {"formula": "Ta3AlC2", "space_group": "P6_3/mmc", "share_of_atoms": 0.188, "formation_energy_eV_per_atom": -0.653, "structure_is_from": "the Materials Project"}, {"formula": "TaAl3", "space_group": "I4/mmm", "share_of_atoms": 0.125, "formation_energy_eV_per_atom": -0.369, "structure_is_from": "the Materials Project"}, {"formula": "In", "share_of_atoms": 0.125}], "energy_above_that_mixture_meV_per_atom": 39}, "notes_on_the_results": {"notes": ["Through its 3 C, each Ta shares edges with 3 Ta, and corners with 9 Ta (Ta–C–Ta 91 to 180°). That count leaves out In and Al.", "The formation energy is relative to bcc Ta, tetragonal In, fcc Al and graphite.", "No lower state came from starting with parallel spins."]}, "run_times": {"relaxation_and_ground_state": ["The learned potential PET-MAD, first guess at the structure, which DFT may not use (8 atoms): 14 s on 4 vCPUs (AMD EPYC).", "r²SCAN single point, 5 runs (8 atoms): from 6 s (363 k-points, light settings) to 18 s (1,024 k-points) on 4 vCPUs (AMD EPYC), summing to 62 s.", "r²SCAN relaxation (8 atoms, 432 k-points, 4 steps): 19 s on 4 vCPUs (AMD EPYC).", "r²SCAN single point with band energies (8 atoms, 507 k-points, bands at 164 k-points): 21 s on 4 vCPUs (AMD EPYC).", "r²SCAN single point with density of states (8 atoms, 200 k-points, 1,600-point k-mesh for the density of states): 21 s on 4 vCPUs (AMD EPYC).", "r²SCAN+SOC single point with density of states (8 atoms, 200 k-points, 1,600-point k-mesh for the density of states): 19 s on 16 vCPUs (AMD EPYC).", "Together these used 14 vCPU-minutes."]}}